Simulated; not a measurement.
{"series": "Loss of tBu from MH2(tBu) as a radical, in the gas", "what_changes": "the central atom, M", "about": "These values are gathered from the members' own records, and the series may have further members that aren't given here. A pair of members is compared in the methods that have both. The methods disagree on it if two put it in opposite orders, each by more than any stated margin, and it's otherwise too close to tell if one is within that margin. Signs are counted likewise. A percentage is null where the mean size is within the margin. Agreement between methods doesn't show that they're right.", "quantities": [{"quantity": "the reaction's enthalpy at 298 K, in kJ/mol", "methods_and_checks": ["Single points, in Gaussian bases, on PBE0-D3(BJ) structures, with shared vibrational and spin–orbit terms. CCSD(T) is in a triple-zeta basis, with MP2's correction to quadruple zeta. A member may never have been made. The check that follows covers only the members that are marked as within it. On 36 measured main-group bond enthalpies (nearly all to H, halogens or alkyls, and none of them to Ga or In), ωB97M-V is off by a mean of 10 kJ/mol (3.1%), and passes the marks that were set beforehand."], "members": [{"member": "BH2(tBu)", "ωB97M-V": 406.2, "PBE0-D3(BJ)": 383.6, "r²SCAN-D4": 364.7, "ωB97M(2)": 406.8, "CCSD(T)": 399.9}, {"member": "AlH2(tBu)", "ωB97M-V": 293.3, "PBE0-D3(BJ)": 264.5, "r²SCAN-D4": 251.2, "ωB97M(2)": 293.2, "CCSD(T)": 288.2}, {"member": "GaH2(tBu)", "ωB97M-V": 264.4, "PBE0-D3(BJ)": 249.1, "r²SCAN-D4": 236.3, "ωB97M(2)": 274.2, "CCSD(T)": 276.5}, {"member": "InH2(tBu)", "ωB97M-V": 217.6, "PBE0-D3(BJ)": 200.2, "r²SCAN-D4": 185.1, "ωB97M(2)": 224.3, "CCSD(T)": 224.8}, {"member": "PH2(tBu)", "note": "It's within the check.", "ωB97M-V": 277.8, "PBE0-D3(BJ)": 259.8, "r²SCAN-D4": 241.5, "ωB97M(2)": 284.2, "CCSD(T)": 276.6}, {"member": "AsH2(tBu)", "note": "It's within the check.", "ωB97M-V": 234.2, "PBE0-D3(BJ)": 225.0, "r²SCAN-D4": 209.5, "ωB97M(2)": 248.1, "CCSD(T)": 244.1}, {"member": "SbH2(tBu)", "note": "It's within the check.", "ωB97M-V": 202.0, "PBE0-D3(BJ)": 193.1, "r²SCAN-D4": 176.7, "ωB97M(2)": 214.7, "CCSD(T)": 212.7}, {"member": "BiH2(tBu)", "ωB97M-V": 169.7, "PBE0-D3(BJ)": 163.0, "r²SCAN-D4": 147.8, "ωB97M(2)": 182.2, "CCSD(T)": 182.7}], "agreement": {"margin": 4.0, "all methods": {"on_each_member's_sign": {"agree": 8, "disagree": 0}, "on_each_pair's_order": {"agree": 27, "disagree": 0, "too_close_to_tell": 1}}, "PBE0-D3(BJ) against ωB97M-V": {"on_each_member's_sign": {"agree": 8, "disagree": 0}, "on_each_pair's_order": {"agree": 28, "disagree": 0}, "mean_difference": -15.9, "mean_absolute_difference_as_percent_of_the_mean_size": 6.1, "mean_absolute_difference_in_changes_between_members_as_percent_of_their_mean_size": 10.8}, "r²SCAN-D4 against ωB97M-V": {"on_each_member's_sign": {"agree": 8, "disagree": 0}, "on_each_pair's_order": {"agree": 28, "disagree": 0}, "mean_difference": -31.5, "mean_absolute_difference_as_percent_of_the_mean_size": 12.2, "mean_absolute_difference_in_changes_between_members_as_percent_of_their_mean_size": 11.3}, "ωB97M(2) against ωB97M-V": {"on_each_member's_sign": {"agree": 8, "disagree": 0}, "on_each_pair's_order": {"agree": 28, "disagree": 0}, "mean_difference": 7.81, "mean_absolute_difference_as_percent_of_the_mean_size": 3.0, "mean_absolute_difference_in_changes_between_members_as_percent_of_their_mean_size": 7.7}, "CCSD(T) against ωB97M-V": {"on_each_member's_sign": {"agree": 8, "disagree": 0}, "on_each_pair's_order": {"agree": 27, "disagree": 0, "too_close_to_tell": 1}, "mean_difference": 5.04, "mean_absolute_difference_as_percent_of_the_mean_size": 3.2, "mean_absolute_difference_in_changes_between_members_as_percent_of_their_mean_size": 11.2}}}, {"quantity": "the length of the bond that breaks, in Å", "methods_and_checks": ["Relaxed in PBE0-D3(BJ), in the DFT code. On 33 measured gas-phase bond lengths, PBE0-D3(BJ) is off by a mean of 0.009 Å (0.5%), and passes the marks that were set beforehand."], "members": [{"member": "BH2(tBu)", "PBE0-D3(BJ)": 1.555}, {"member": "AlH2(tBu)", "PBE0-D3(BJ)": 1.975}, {"member": "GaH2(tBu)", "PBE0-D3(BJ)": 1.985}, {"member": "InH2(tBu)", "PBE0-D3(BJ)": 2.194}, {"member": "PH2(tBu)", "PBE0-D3(BJ)": 1.873}, {"member": "AsH2(tBu)", "PBE0-D3(BJ)": 1.999}, {"member": "SbH2(tBu)", "PBE0-D3(BJ)": 2.198}, {"member": "BiH2(tBu)", "PBE0-D3(BJ)": 2.294}]}]}